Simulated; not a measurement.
{"formula": "LiLuF4", "space_group": "I4_1/a", "property": "effective masses", "method": {"name": "r²SCAN without spin–orbit coupling or phonons, as the bare bands' conductivity masses, averaged over each edge's carriers at 300 K", "program": "The DFT code and BoltzTraP2 26.3.1", "known_error": "We have no test on bands as narrow as its holes', whose masses depend strongly on the functional, and whose real carriers often hop as small polarons, while in our tests the electrons' masses of 12 semiconductors were 8% off HSE06's."}, "notes": ["A carrier's mass is the harmonic mean over directions.", "The distance to the next band is the least at one k-point, among the states within 0.1 eV of the edge.", "Spin–orbit coupling on its heavy atoms can change the masses markedly.", "r²SCAN puts lutetium's filled 4f level too high, so it may form the valence top here or mix into it, where a real crystal's doesn't.", "Values are capped at 50 mₑ. A heavier mass is only rough, and the interpolation's noise can make it far too light.", "Coordinates of k are in the reciprocal axes of the conventional cell.", "The remaining notes are on the crystal's structure and ground state.", "r²SCAN puts Lu's filled 4f levels above fluorine's 2p band, so a fluoride's gap can be too narrow in r²SCAN. In our tests two Lu fluorides' gaps lay 1.2 to 1.3 eV under those with Y in place of Lu, against 0.2 to 0.3 in HSE06.", "The gap of a halide in r²SCAN is typically 25 to 35% too narrow, by our tests."], "caution": "Some of these results are doubtful; see the notes after them.", "structure": {"origin_choice": 2, "cell": {"a": 5.11, "c": 10.511}, "sites": [["Li", "4a", 0, 0.25, 0.125], ["Lu", "4b", 0, 0.25, 0.625], ["F", "16f", 0.1665, 0.033, 0.7942]], "relaxed_in": "r²SCAN", "starting_structure": "a calculated one from the Materials Project"}, "values": {"electron_mass_mₑ": 0.57, "electron_masses_by_direction_mₑ": {"in the ab plane": 0.56, "along c": 0.59}, "electron_density_of_states_mass_mₑ": 0.57, "effective_density_of_conduction_states_at_300_K_per_cm3": 1.1e+19, "conduction_bottom_at": "Γ", "distance_to_the_next_conduction_band_eV": 0.83, "hole_mass_mₑ": "over 50", "hole_masses_by_direction_mₑ": {"in the ab plane": "over 50", "along c": "over 50"}, "hole_density_of_states_mass_mₑ": "over 50", "valence_top_at": "near k = (0.53, 0.19, 0)", "distance_to_the_next_valence_band_eV": 0.0}, "ground_state": {"method": "r²SCAN", "program": "dft", "energy_above_hull_meV_per_atom": 0, "magnetic_order": "none"}, "notes_on_the_results": {"notes": ["Holes, whose edge lies at a point near k = (0.53, 0.19, 0): 84 mₑ in the ab plane and 74 along c, with a harmonic mean of 81. Their density-of-states mass, with all bands and valleys, is 58 mₑ. At the edge's own wavevector, the next band lies 0.03 eV lower. Among the states within 0.1 eV of the edge, that vertical distance falls to zero.", "HSE06 puts the valence top near k = (0.25, 0.25, 1), so the holes' masses may differ from these.", "The remaining notes are on the crystal's structure and ground state.", "The crystal's relaxation began in space group C2/c with 12 atoms in the primitive cell, and ended within 0.03 Å of the higher symmetry of space group I4_1/a."]}, "run_times": {"this_property": ["r²SCAN single point with band energies, 4 runs (12 atoms, 75 k-points): from 6 s (bands at 1 k-point) to 13 s (bands at 67 k-points) on 4 vCPUs (AMD EPYC), summing to 39 s.", "r²SCAN single point with band energies, 2 runs (12 atoms, 75 k-points, bands at 320 k-points): 9 to 11 s each on 16 vCPUs (AMD EPYC).", "BoltzTraP2, band interpolation and Boltzmann transport (12 atoms, 15 bands, 200 irreducible k-points): 13 s on 4 vCPUs (AMD EPYC).", "Together these used 8.8 vCPU-minutes."]}}